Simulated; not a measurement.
{"material": "amorphous SiO₂/largely crystalline HfO₂ with an oxide layer of 75% Tb and 25% Y", "family": "dipole layers between amorphous silica and largely crystalline hafnia", "design": {"dopant": "Tb", "codopant": "Y", "share": 25}, "added_cations_1e14_per_cm2": {"Tb": 5.44, "Y": 1.81}, "method": "Learned potentials made this structure. NEP89 quenched the two films, and PET-MAD relaxed them, and then, with every mass set to 25 u, melted the middle of the stack at 5000 K, held it at 3200 K for 4.5 ps, cooled it to 1400 K in 9 ps and then to 100 K, and relaxed it. r²SCAN in our DFT code at 500 eV (PAW, Γ point, dipole correction) then relaxed it for up to 12 steps, towards 0.12 eV/Å. Atoms tagged 0 stayed where the potentials put them, and those tagged 2 moved as one body. The undoped stacks' and crystalline oxides' values were calculated beforehand in our DFT code, with the same PAW files. A threshold shift is the vacuum step of a blank, which is the same stack with a layer of HfO₂, less this stack's. The learned potential is poor for open 4f shells, so it melted Y in place of Tb, and only the DFT relaxation tells the two apart. There Tb is trivalent, with its 4f electrons held in the core, so their levels are left out of the gap.", "check_against_measurements": "This method missed its check: for six elements, differences between mean shifts were 0.32 V off, where 0.25 was allowed and predicting no change gives 0.44. That supports a large change's direction, and not its size. The other quantities are unchecked. No measured shift was compared for Tb. Measured with Y alone, in other stacks: −0.14 V for 0.1 nm of its oxide, and −0.22 V for 0.7 nm (Zheng et al., IEEE Transactions on Electron Devices, 2022).", "limits": "There is no silicon channel, gate metal or fixed charge, and the layer was put at the interface by hand. The potentials have no explicit long-range electrostatics. PET-MAD's energies favour large dipoles more than r²SCAN's do, so it probably exaggerates differences between layers. The slab's free faces can set its gap. The melt's height is fixed by an assumed volume for each oxide, which the added thickness mostly repeats.", "note": "This is one small glass. Its step scatters from glass to glass by 0.6 to 1.2 V, depending on the layer, so only the mean of many is a prediction. A state's shares are as our DFT code divides it among the atoms, and another division would give other shares.", "caution": "Some of these results are doubtful; see the notes after them.", "zero_of_the_shifts": "The blank only adds HfO₂ to HfO₂, which should shift nothing, yet its vacuum step lies 0.26 ± 0.05 V from that of the stack with no layer, for an unknown cause. So the zero of these shifts is unsure by about that much, and those from the blank were mostly more negative than the measured ones.", "threshold_shift_of_all_cells_V": {"mean": -0.45, "standard_error": 0.07, "cells": 126, "mean_from_the_stack_with_no_layer": -0.193}, "r2SCAN": {"vacuum_step_hafnia_less_silica_eV": -1.425, "slab_gap_eV": 3.742, "highest_filled_state_shares": {"O": 0.93, "Si": 0.0, "Hf": 0.04, "Tb": 0.01, "Y": 0.01}, "lowest_empty_state_shares": {"O": 0.41, "Si": 0.0, "Hf": 0.56, "Tb": 0.03, "Y": 0.0}, "threshold_shift_V": -0.197, "largest_force_left_eV_per_angstrom": 1.018, "dopants": {"Tb": {"effective_coordination_number": 5.26, "oxygen_bond_angstrom": 2.259, "share_of_its_oxygens_on_Si": 0.33, "share_of_its_oxygens_on_Hf": 0.7}, "Y": {"effective_coordination_number": 4.27, "oxygen_bond_angstrom": 2.202, "share_of_its_oxygens_on_Si": 0.25, "share_of_its_oxygens_on_Hf": 0.88}}, "Si_O_Si_bridges": 41, "oxygens_on_one_Si": 14, "O_O_bonds": 0}, "structure_from_the_learned_potentials": {"cell_angstrom": [10.5, 10.5, 29.0], "elements": "O Si O Si O O O Si Si Si Si O O O O O O O Si O O O O O O O O Si Si O O O Si Si Si Si O O O O O Si O Si Si O O Si O O O Si Si Si O O Si O O O O O O O O O O Si Si O O Si O O O O Hf O Hf O Hf O O O O O O O Hf O O O O Hf O Hf Hf Hf Hf Hf O O O O O O O O Hf Hf O O O O O O O O Hf Hf O O Hf O Hf O O Hf O Hf O Hf O O Hf O Hf O Hf Hf O Hf O O O Tb O O Tb O O O O Y Y O Tb O O O Tb O Tb Tb", "tags": "11100011011101111000110011011101001011001111000111100000000100000100000112211211111112122112122122112222121111211122211212222222211211212212112211111111111111111111", "positions_angstrom": [[8.997, 7.563, 16.235], [0.908, 4.815, 14.316], [6.913, 2.278, 10.161], [8.991, 2.382, 6.263], [5.299, 9.043, 7.162], [9.316, 6.219, 5.177], [4.555, 7.665, 9.393], [9.726, 1.184, 10.976], [4.609, 7.704, 7.745], [1.682, 2.315, 9.64], [7.147, 2.452, 11.773], [2.184, 9.568, 10.455], [9.418, 9.768, 7.524], [5.772, 6.391, 11.489], [7.191, 5.333, 9.755], [7.726, 1.954, 15.752], [4.218, 5.176, 9.552], [3.86, 3.095, 8.05], [1.38, 1.75, 6.622], [6.755, 5.609, 5.169], [2.817, 1.593, 10.532], [3.971, 7.796, 13.762], [10.026, 8.776, 5.176], [5.055, 3.831, 5.91], [7.027, 4.048, 12.078], [8.855, 0.746, 9.69], [8.08, 2.36, 7.617], [3.473, 6.361, 13.296], [7.164, 5.541, 11.369], [0.702, 7.899, 12.02], [10.437, 7.407, 7.374], [8.704, 1.813, 12.125], [5.292, 5.45, 5.843], [2.692, 6.386, 6.194], [3.441, 0.091, 10.228], [8.342, 5.941, 8.802], [4.385, 5.118, 13.964], [8.398, 6.306, 12.069], [0.071, 2.704, 6.535], [8.96, 0.892, 5.558], [1.929, 3.934, 9.553], [4.482, 6.459, 10.502], [0.275, 2.288, 10.452], [0.735, 9.121, 11.018], [9.948, 10.167, 6.026], [8.339, 5.241, 7.362], [8.464, 3.611, 5.344], [7.613, 1.456, 8.912], [10.379, 8.653, 9.723], [10.464, 10.432, 11.653], [6.382, 1.592, 12.9], [4.161, 2.634, 6.528], [5.199, 0.071, 7.677], [8.218, 5.172, 5.743], [0.951, 0.298, 6.024], [2.693, 2.35, 5.856], [10.4, 7.28, 5.744], [2.547, 5.174, 7.287], [3.906, 0.121, 8.655], [9.737, 5.628, 9.544], [8.208, 7.57, 8.643], [5.4, 6.366, 7.21], [3.919, 6.022, 5.16], [6.625, 0.3, 8.384], [1.715, 1.569, 8.185], [4.592, 10.253, 11.255], [4.995, 1.237, 6.551], [9.597, 8.398, 8.374], [3.162, 4.442, 8.615], [3.12, 7.67, 7.088], [1.366, 6.71, 5.342], [8.07, 3.235, 16.664], [9.228, 10.116, 15.16], [1.83, 9.754, 23.836], [1.832, 6.256, 23.84], [4.692, 8.584, 16.978], [2.584, 4.939, 19.795], [1.829, 2.754, 23.837], [10.333, 9.223, 16.618], [6.717, 6.79, 14.665], [0.894, 2.537, 17.986], [5.916, 6.7, 20.128], [5.745, 2.57, 20.123], [3.164, 6.86, 19.448], [8.117, 1.182, 18.544], [4.236, 4.507, 21.827], [1.427, 4.529, 18.228], [9.485, 4.512, 21.826], [2.981, 8.005, 23.412], [7.924, 9.964, 20.464], [0.904, 9.879, 20.303], [9.489, 8.004, 21.827], [10.245, 4.782, 13.17], [2.978, 1.005, 23.409], [6.756, 1.007, 22.023], [1.407, 8.037, 19.439], [0.395, 9.754, 22.307], [5.646, 6.256, 22.311], [4.731, 8.208, 18.949], [8.006, 8.013, 19.903], [9.482, 1.011, 21.824], [1.51, 4.507, 22.022], [9.522, 9.758, 23.775], [9.52, 2.759, 23.777], [6.788, 8.621, 18.477], [9.523, 6.256, 23.782], [8.307, 6.083, 19.023], [2.706, 1.996, 16.961], [9.608, 0.398, 19.566], [6.465, 5.2, 18.882], [6.76, 4.508, 22.021], [0.238, 2.188, 19.847], [0.24, 0.524, 17.759], [5.169, 9.795, 20.229], [4.232, 1.006, 21.827], [7.083, 6.256, 23.84], [4.273, 9.757, 23.784], [0.781, 6.224, 20.18], [5.828, 5.228, 15.473], [8.227, 1.007, 23.408], [2.942, 9.351, 18.802], [4.273, 6.254, 23.78], [8.232, 8.005, 23.411], [1.515, 8.006, 22.021], [2.978, 4.504, 23.411], [7.079, 2.758, 23.838], [6.763, 8.005, 22.023], [5.642, 2.757, 22.31], [7.081, 9.755, 23.837], [4.389, 2.784, 18.044], [4.432, 4.642, 18.91], [5.643, 9.755, 22.312], [1.473, 9.401, 15.72], [6.938, 3.524, 17.813], [0.393, 2.757, 22.308], [9.605, 8.779, 18.895], [8.23, 4.507, 23.41], [1.507, 1.006, 22.02], [7.89, 0.713, 14.293], [0.395, 6.257, 22.311], [4.795, 3.562, 16.191], [6.488, 0.802, 19.557], [4.238, 8.012, 21.83], [4.269, 2.756, 23.779], [4.976, 0.892, 18.15], [8.81, 6.191, 14.362], [5.966, 6.182, 17.231], [2.793, 2.683, 19.431], [0.173, 5.946, 11.365], [3.816, 0.596, 14.621], [7.762, 4.494, 15.561], [1.566, 3.405, 14.635], [1.964, 5.902, 13.7], [3.51, 2.694, 14.713], [3.229, 10.163, 16.535], [0.11, 5.494, 15.546], [6.81, 8.325, 16.254], [0.944, 7.596, 17.62], [9.599, 3.402, 17.23], [6.568, 9.824, 14.583], [10.131, 5.866, 17.637], [3.288, 6.401, 11.616], [2.912, 0.588, 20.105], [4.771, 9.734, 13.289]]}, "structure_after_r2SCAN": {"cell_angstrom": [10.5, 10.5, 29.0], "elements": "O Si O Si O O O Si Si Si Si O O O O O O O Si O O O O O O O O Si Si O O O Si Si Si Si O O O O O Si O Si Si O O Si O O O Si Si Si O O Si O O O O O O O O O O Si Si O O Si O O O O Hf O Hf O Hf O O O O O O O Hf O O O O Hf O Hf Hf Hf Hf Hf O O O O O O O O Hf Hf O O O O O O O O Hf Hf O O Hf O Hf O O Hf O Hf O Hf O O Hf O Hf O Hf Hf O Hf O O O Tb O O Tb O O O O Y Y O Tb O O O Tb O Tb Tb", "tags": "11100011011101111000110011011101001011001111000111100000000100000100000112211211111112122112122122112222121111211122211212222222211211212212112211111111111111111111", "positions_angstrom": [[8.96, 8.103, 16.02], [0.731, 5.131, 14.357], [6.888, 2.41, 10.037], [8.991, 2.382, 6.263], [5.299, 9.043, 7.162], [9.316, 6.219, 5.177], [4.534, 7.742, 9.363], [9.67, 1.228, 10.966], [4.609, 7.704, 7.745], [1.653, 2.335, 9.627], [7.104, 2.672, 11.623], [2.154, 9.608, 10.516], [9.418, 9.768, 7.524], [5.729, 6.526, 11.424], [7.108, 5.429, 9.678], [7.722, 2.506, 15.548], [4.18, 5.23, 9.553], [3.86, 3.095, 8.05], [1.38, 1.75, 6.622], [6.755, 5.609, 5.169], [2.791, 1.621, 10.513], [3.623, 7.976, 13.786], [10.026, 8.776, 5.176], [5.055, 3.831, 5.91], [7.114, 4.25, 11.961], [8.805, 0.77, 9.692], [8.08, 2.36, 7.617], [3.425, 6.521, 13.176], [7.143, 5.735, 11.272], [0.622, 7.923, 12.053], [10.437, 7.407, 7.374], [8.615, 1.931, 12.043], [5.292, 5.45, 5.843], [2.692, 6.386, 6.194], [3.419, 0.117, 10.226], [8.342, 5.941, 8.802], [4.536, 5.421, 13.685], [8.404, 6.541, 11.849], [0.071, 2.704, 6.535], [8.96, 0.892, 5.558], [1.92, 3.947, 9.547], [4.438, 6.549, 10.458], [0.25, 2.305, 10.444], [0.689, 9.158, 11.052], [9.948, 10.167, 6.026], [8.339, 5.241, 7.362], [8.464, 3.611, 5.344], [7.588, 1.478, 8.89], [10.404, 8.618, 9.726], [10.393, 10.47, 11.637], [6.227, 1.953, 12.745], [4.161, 2.634, 6.528], [5.199, 0.071, 7.677], [8.218, 5.172, 5.743], [0.951, 0.298, 6.024], [2.693, 2.35, 5.856], [10.4, 7.28, 5.744], [2.547, 5.174, 7.287], [3.906, 0.121, 8.655], [9.713, 5.549, 9.524], [8.208, 7.57, 8.643], [5.4, 6.366, 7.21], [3.919, 6.022, 5.16], [6.625, 0.3, 8.384], [1.715, 1.569, 8.185], [4.549, 10.33, 11.296], [4.995, 1.237, 6.551], [9.597, 8.398, 8.374], [3.162, 4.442, 8.615], [3.12, 7.67, 7.088], [1.366, 6.71, 5.342], [7.944, 3.864, 16.387], [9.012, 10.488, 14.75], [1.718, 10.624, 23.478], [1.719, 7.126, 23.482], [4.567, 9.289, 16.757], [2.551, 5.7, 19.496], [1.717, 3.624, 23.478], [10.272, 9.838, 16.215], [6.635, 7.304, 14.419], [0.72, 3.26, 17.385], [5.814, 7.471, 19.831], [5.839, 3.605, 19.755], [3.081, 7.683, 19.212], [8.061, 2.179, 18.278], [4.124, 5.377, 21.469], [1.373, 5.144, 17.94], [9.373, 5.382, 21.467], [2.869, 8.875, 23.054], [7.918, 10.796, 20.071], [0.735, 10.664, 19.951], [9.377, 8.874, 21.469], [10.128, 4.986, 13.18], [2.866, 1.875, 23.051], [6.644, 1.877, 21.665], [1.358, 8.832, 19.136], [0.283, 10.624, 21.949], [5.534, 7.126, 21.953], [4.656, 9.022, 18.736], [7.929, 8.778, 19.598], [9.37, 1.881, 21.466], [1.398, 5.377, 21.664], [9.41, 10.628, 23.417], [9.408, 3.629, 23.418], [6.71, 9.353, 18.203], [9.411, 7.126, 23.424], [8.22, 6.809, 18.858], [2.632, 2.49, 17.124], [9.54, 1.116, 19.07], [6.404, 5.865, 18.748], [6.648, 5.378, 21.663], [0.394, 2.764, 19.306], [-0.022, 1.206, 17.213], [5.224, 10.619, 19.921], [4.12, 1.876, 21.468], [6.97, 7.126, 23.481], [4.16, 10.627, 23.426], [0.636, 7.034, 19.8], [5.844, 5.746, 15.355], [8.115, 1.877, 23.05], [2.882, 10.192, 18.593], [4.16, 7.124, 23.422], [8.12, 8.875, 23.052], [1.403, 8.876, 21.662], [2.866, 5.374, 23.052], [6.967, 3.628, 23.479], [6.65, 8.875, 21.664], [5.53, 3.627, 21.952], [6.969, 10.625, 23.479], [4.354, 3.583, 17.904], [4.361, 5.552, 18.542], [5.531, 10.625, 21.953], [1.437, 10.105, 15.35], [6.663, 4.312, 17.315], [0.281, 3.627, 21.949], [9.496, 9.504, 18.485], [8.118, 5.377, 23.052], [1.395, 1.876, 21.662], [7.624, 1.181, 14.135], [0.283, 7.127, 21.953], [4.44, 4.293, 16.008], [6.473, 1.698, 19.316], [4.125, 8.882, 21.471], [4.157, 3.626, 23.421], [5.054, 1.73, 17.903], [8.789, 6.803, 14.113], [6.046, 6.848, 17.01], [2.998, 3.682, 19.51], [0.207, 5.941, 11.298], [3.668, 1.287, 14.414], [7.727, 5.026, 15.166], [1.247, 3.798, 15.096], [2.074, 5.602, 13.519], [3.351, 3.38, 14.457], [3.118, 10.879, 16.366], [0.149, 6.241, 15.321], [6.758, 8.836, 16.061], [0.934, 8.37, 17.314], [9.415, 4.204, 16.976], [6.254, 10.371, 14.52], [10.069, 6.622, 17.491], [3.208, 6.588, 11.516], [2.578, 1.581, 19.717], [4.434, 9.99, 13.349]]}, "notes_on_the_results": {"known_limit": "Where our DFT code holds a lanthanide's 4f shell in the core, it uses pslibrary's PAW files with an added f projector. That projector was set by agreement with VASP, so a repeat in VASP isn't wholly independent. "}, "run_times": ["melt and quench of 2 cells with the learned potential PET-MAD, 64 runs (164 atoms): 2,499 to 4,549 s each on 4 vCPUs (AMD EPYC, Intel Xeon).", "r²SCAN relaxation in our DFT code, 127 runs (164 atoms): 147 to 1,082 s each on 16 vCPUs (AMD EPYC, Intel Xeon).", "HSE06 single point in our DFT code, 4 runs (164 atoms): 562 to 1,181 s each on 16 vCPUs (AMD EPYC, Intel Xeon)."]}